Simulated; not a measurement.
{"formula": "Pd4AgBi", "space_group": "C2/m", "property": "Bader charges", "method": {"name": "r²SCAN, with Bader's analysis of the density", "program": "our DFT code", "known_error": "In our tests on over 100 crystals, our DFT code's and VASP's mean charges of an element differed by 0.01 e in the median, and by about 0.3 e at most, in perchlorates, where our DFT code's match a calculation with all the electrons."}, "notes": ["A Bader charge is not an oxidation state: in a salt it's usually smaller, and in an alloy it also counts how the atoms share the space.", "Our own script averages the atoms' charges, and gives any maximum of the density on a bond between two like atoms of a non-metal or metalloid to those atoms.", "Electrons between the atoms, as in an electride, count as an atom's unless the density has a maximum there.", "The values leave out spin–orbit coupling."], "structure": {"cell": {"a": 9.084, "b": 4.013, "c": 5.871, "beta": 109.39}, "sites": [["Pd", "4i", 0.3303, 0, 0.161], ["Pd", "4i", 0.3347, 0, 0.6726], ["Ag", "2a", 0, 0, 0], ["Bi", "2c", 0, 0, 0.5]], "relaxed_in": "r²SCAN", "starting_structure": "a calculated one from the Alexandria database"}, "values": {"mean_charges_e": {"Pd": -0.18, "Ag": 0.1, "Bi": 0.64}, "mean_basin_volumes_Å3": {"Pd": 16.6, "Ag": 15.7, "Bi": 18.9}}, "ground_state": {"method": "r²SCAN", "program": "our DFT code", "energy_above_hull_meV_per_atom": 38, "magnetic_order": "none"}, "run_times": {"this_property": ["Our DFT code, r²SCAN single point with Bader charges (6 atoms, 972 k-points): 34 s on 4 vCPUs (AMD EPYC)."]}}